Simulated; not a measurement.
{"formula": "ZnCl2", "space_group": "Pna2_1", "property": "relaxed structure and formation energy", "method": {"name": "r²SCAN+rVV10", "program": "dft"}, "notes": ["A learned potential took the relaxation's first steps, and DFT finished it. No distortion of lower symmetry was looked for, except any that an order of spins or orbitals brings, so the crystal may be unstable against one.", "The hull is built from a list of measured and predicted phases of these elements, in the same method. Most of those were relaxed by a learned potential and then loosely by DFT, which in a few left the potential's cell as it was.", "A label such as Cl1 counts that element's sites, in the structure's order.", "The formation energy is relative to hcp Zn and Cl₂ molecules.", "The gap of a halide in r²SCAN+rVV10 is typically 25 to 35% too narrow, by our tests."], "values": {"formation_energy_eV_per_atom": -1.419, "energy_above_hull_meV_per_atom": 0, "cohesive_energy_eV_per_atom": 2.86, "band_gap_eV": 4.61, "gap_is_direct": true, "least_direct_gap_eV": 4.61, "density_g_per_cm3": 3.12, "volume_Å3_per_atom": 24.15, "magnetic_order": "none", "dimensions_of_bonding": 3, "is_polar": true, "nearest_neighbours_Å": {"Zn–Cl": 2.27}, "neighbours": {"Zn": "4 Cl at 2.27 Å [ZnCl₄ tetrahedron]", "Cl1": "2 Zn at 2.27 Å (110° apart)", "Cl2": "2 Zn at 2.27 Å (109° apart)"}, "shortest_distances_of_other_pairs_Å": {"Zn–Zn": 3.7}, "lowest_mixture_of_other_formulas": [{"formula": "ZnCl3", "space_group": "P6_3/m", "share_of_atoms": 0.889, "formation_energy_eV_per_atom": -0.77, "structure_is_from": "the Materials Project"}, {"formula": "Zn", "share_of_atoms": 0.111}], "energy_above_that_mixture_meV_per_atom": -735}, "measured": ["Measured at an unlisted temperature: a = 6.443 Å, b = 7.693 Å and c = 6.125 Å (Brynestad and Yakel, Inorganic Chemistry 17, 1376, 1978; COD 4343817). The relaxed volume is 4.5% smaller. Only the cell is compared, since that entry's coordinates are uncertain.", "The measured enthalpy of formation is −1.434 eV per atom, at 298 K, taken here to be of the form with space group Pna2_1 (quoted on the web site sci.rmutp.ac.th).", "The measured melting point is 591 K, by differential scanning calorimetry (Pillai et al., The Journal of Physical Chemistry B, 2022).", "A measured enthalpy of formation is usually for about 298 K, and from the elements in their standard states. It includes zero-point motion and the heat that the compound and its elements take up from 0 K, which a calculated formation energy leaves out.", "Measured on ZnCl2 (phase not stated): cohesive energy 789.14 kJ/mol (atomisation enthalpy at 298 K).", "Measured on ZnCl2 (phase not stated): cohesive energy 2.7263 eV per atom (enthalpy of atomisation at 298.15 K).", "Measured on ZnCl2 (phase not stated): cohesive energy 188.6 kcal/mol.", "Measured: density 2.98 g/cm³ (δ, calculated from lattice parameters).", "Measured: formation enthalpy -415.1 kJ/mol (at 298 K).", "Measured on ZnCl2 (P21/c): volume 25.33 Å³/atom (diffraction).", "Measured on ZnCl2 (P21/c): volume 25.10 Å³/atom (diffraction)."], "structure": {"cell": {"a": 6.367, "b": 7.518, "c": 6.055}, "sites": [["Zn", "4a", 0.0839, 0.125, 0], ["Cl", "4a", 0.0751, 0.1259, 0.3755], ["Cl", "4a", 0.0807, 0.6268, 0.3744]], "relaxed_in": "r²SCAN+rVV10", "before_relaxation": {"source": "a calculated one from the Materials Project", "space_group": "Pna2_1", "cell": {"a": 6.394, "b": 7.856, "c": 6.117}, "sites": [["Zn", "4a", 0.0794, 0.1248, 0], ["Cl", "4a", 0.0664, 0.1195, 0.3729], ["Cl", "4a", 0.0834, 0.6348, 0.3818]]}}, "notes_on_the_results": {"notes": ["Through its 4 Cl, Zn shares corners with 4 Zn (Zn–Cl–Zn 109 to 110°).", "Another structure of this formula, a measured one (COD 8103829) in space group P4_2/nmc, lies 4 meV per atom below the crystal, which counts as a tie, and its volume is about 2% smaller.", "The relaxed crystal is itself among the listed phases, one from the Materials Project, and the Materials Project or the COD lists a sample in its space group.", "No moments survive from a start with parallel spins.", "The band gap is direct, at Γ."], "on_the_method": {"known_error": "On compounds with a large volume per atom in our tests, it missed measured formation enthalpies by 0.06 eV per atom and volumes by 1.7% on average. Its competing phases and elements may have used any of our builds. Put on one zero, their energies agreed within 0.13 meV per atom in nine of ten, but about one magnetic run in fifty ended in another state."}}, "run_times": {"relaxation_and_ground_state": ["r²SCAN+rVV10 single point, 2 runs (12 atoms): 16 s (36 k-points, spin-polarised) and 23 s (150 k-points) on 4 vCPUs (AMD EPYC).", "r²SCAN+rVV10 relaxation (12 atoms, 36 k-points, 6 steps): 23 s on 4 vCPUs (AMD EPYC).", "r²SCAN+rVV10 single point with band energies (12 atoms, 36 k-points, bands at 72 k-points): 8 s on 16 vCPUs (AMD EPYC).", "r²SCAN+rVV10 single point with band energies (12 atoms, 36 k-points, bands at 4 k-points): 6 s on 4 vCPUs (AMD EPYC).", "Together these used 6.7 vCPU-minutes."]}}